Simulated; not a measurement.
{"formula": "Cs2CeCl6", "space_group": "P-3m1", "property": "Seebeck coefficient against doping and temperature", "of": {"carriers": "holes"}, "method": {"name": "Boltzmann equation at a constant relaxation time, on r²SCAN's bands with spin–orbit coupling and without rVV10", "program": "The DFT code and BoltzTraP2 26.3.1", "known_error": "In our only tests with gaps over 1 eV in r²SCAN, on three oxides and TiCoSb, whose gaps reach 2.2 eV, it fell short of all 14 measured coefficients, typically by a third."}, "notes": ["BoltzTraP2 interpolated the bands from 26 k-points that symmetry leaves distinct, and misses further points near the edges by about 3 meV.", "Each mass is that of one parabolic band with as many holes and the same conductivity or Seebeck coefficient.", "The values without an axis are for grains of all orientations side by side.", "While one sign of carrier conducts, the coefficient depends on how the relaxation time changes with energy, and not on its length. The second set of values has scattering in proportion to the density of states, which in doped crystals missed measurements by more, nearly always falling short, and sometimes had the wrong sign.", "Doping only moves the Fermi level in the static crystal's bands, which is crude at 10²¹ per cm³. Phonon drag and polarons are left out, and whether the crystal can be so doped or so heated isn't calculated.", "The remaining notes are on the crystal's structure and ground state.", "The gap of a halide in r²SCAN+rVV10 is typically 25 to 35% too narrow, by our tests."], "caution": "Some of these results are doubtful; see the notes after them.", "structure": {"cell": {"a": 7.43, "c": 5.969}, "sites": [["Cs", "2d", "1/3", "2/3", 0.2633], ["Ce", "1a", 0, 0, 0], ["Cl", "6i", 0.1696, 0.8304, 0.757]], "relaxed_in": "r²SCAN+rVV10", "starting_structure": "a calculated one from the Materials Project"}, "values": {"net_doping_per_cm3": [1e+18, 1e+19, 1e+20, 1e+21], "seebeck_coefficient_microvolt_per_K": {"300 K": [740, 541, 344, 154], "600 K": [817, 619, 421, 226], "900 K": [855, 657, 459, 262]}, "seebeck_coefficient_with_scattering_by_density_of_states_microvolt_per_K": {"300 K": [666, 468, 274, 107], "600 K": [789, 590, 393, 207], "900 K": [839, 641, 443, 249]}, "seebeck_coefficient_by_axis_microvolt_per_K": {"a": {"300 K": [747, 548, 351, 163], "600 K": [830, 632, 434, 240], "900 K": [864, 666, 468, 270]}, "c": {"300 K": [729, 531, 333, 138], "600 K": [791, 593, 394, 197], "900 K": [834, 636, 437, 241]}}, "conductivity_over_relaxation_time_1e18_per_ohm_m_s": {"300 K": [0.0057, 0.057, 0.56, 4.5], "600 K": [0.0033, 0.033, 0.33, 3.0], "900 K": [0.0026, 0.026, 0.26, 2.5]}, "conductivity_over_relaxation_time_by_axis_1e18_per_ohm_m_s": {"a": {"300 K": [0.0053, 0.053, 0.51, 4.2], "600 K": [0.0033, 0.033, 0.33, 3.1], "900 K": [0.0028, 0.028, 0.27, 2.6]}, "c": {"300 K": [0.0067, 0.066, 0.65, 5.1], "600 K": [0.0033, 0.033, 0.33, 2.9], "900 K": [0.0023, 0.023, 0.23, 2.1]}}, "undoped_seebeck_coefficient_microvolt_per_K": {"900 K": 1100}, "undoped_seebeck_coefficient_with_scattering_by_density_of_states_microvolt_per_K": {"900 K": 1089}, "undoped_seebeck_coefficient_by_axis_microvolt_per_K": {"a": {"900 K": 1110}, "c": {"900 K": 1076}}, "undoped_conductivity_over_relaxation_time_1e18_per_ohm_m_s": {"900 K": 0.00014}, "undoped_conductivity_over_relaxation_time_by_axis_1e18_per_ohm_m_s": {"a": {"900 K": 0.00015}, "c": {"900 K": 0.00012}}, "undoped_carriers_of_each_sign_per_cm3": {"900 K": 5.3e+16}, "fermi_level_below_the_valence_band_top_eV": {"300 K": [-0.16, -0.1, -0.04, 0.02], "600 K": [-0.39, -0.27, -0.15, -0.03], "900 K": [-0.63, -0.46, -0.28, -0.09]}, "conductivity_mass_in_electron_masses": {"300 K": [4.9, 4.9, 5.0, 6.2], "600 K": [8.4, 8.4, 8.5, 9.3], "900 K": [11, 11, 11, 11]}, "seebeck_mass_in_electron_masses": {"300 K": [6.7, 6.7, 6.7, 6.3], "600 K": [6.1, 6.1, 6.1, 6.0], "900 K": [5.5, 5.5, 5.5, 5.4]}, "highest_power_factor_over_relaxation_time_1e10_W_per_m_K2_s": {"300 K": 11, "600 K": 15, "900 K": 17}, "doping_at_that_power_factor_per_cm3": {"300 K": 7e+20, "600 K": 1e+21, "900 K": 1e+21}, "seebeck_coefficient_at_that_power_factor_microvolt_per_K": {"300 K": 187, "600 K": 226, "900 K": 262}, "gap_of_these_bands_eV": 1.78}, "ground_state": {"method": "r²SCAN+rVV10", "program": "dft", "energy_above_hull_meV_per_atom": 0, "magnetic_order": "none"}, "notes_on_the_results": {"notes": ["The bands have a gap of 1.78 eV, against a gap of 1.86 eV without spin–orbit coupling. r²SCAN puts empty f bands too low and filled ones too high, so these results would be unreliable if the narrow f bands of Ce lay near a band edge, which this calculation doesn't tell.", "Within 0.3 eV of their top, the valence bands have maxima at Γ (one valley), at a point near k = (0, 0.28, 0.33) (6 valleys, 0.01 eV lower), at A (one valley, 0.08 eV lower), at a point near k = (0, 0, 0.23) (2 valleys, 0.14 eV lower) and further off at other points. Here k is in the reciprocal axes of the conventional cell. Valleys with a barrier of under 15 meV between them count as one.", "The undoped values hang on the gap, and the coefficient above all on the assumption that electrons and holes have the same relaxation time. At 900 K they hold only for a perfect crystal, since a real one's defects can outnumber so few carriers. At 900 K the coefficient can be tens of μV/K off, since the sums count no state over 18 kT from the Fermi level. At 300 and 600 K the gap is too wide for the sums to give them.", "The highest power factor is sought among the dopings of 10¹⁷ to 10²¹ per cm³ that give the coefficient the carriers' own sign, and leave the Fermi level within 0.5 eV of the gap. At 600 and 900 K it is still rising at one of those limits."]}, "run_times": {"this_property": ["r²SCAN single point, 2 runs (9 atoms): 14 s (36 k-points) and 25 s (175 k-points) on 4 vCPUs (AMD EPYC).", "r²SCAN single point with band energies, 2 runs (9 atoms, 36 k-points): 15 s (bands at 31 k-points) and 22 s (bands at 55 k-points) on 4 vCPUs (AMD EPYC).", "r²SCAN+SOC single point with band energies, 2 runs (9 atoms, 36 k-points): 8 s (bands at 26 k-points) and 9 s (bands at 40 k-points) on 16 vCPUs (AMD EPYC).", "BoltzTraP2, band interpolation and Boltzmann transport (9 atoms, 19 bands, 26 irreducible k-points): 4 s on 4 vCPUs (AMD EPYC).", "BoltzTraP2, band interpolation and search for valleys (9 atoms, 19 bands, 26 irreducible k-points): 2 s on 4 vCPUs (AMD EPYC).", "Together these used 10 vCPU-minutes."]}}